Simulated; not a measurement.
{"formula": "ScMgSn4", "space_group": "I4/mcm", "property": "electric field gradients and quadrupole couplings", "method": {"name": "r²SCAN", "program": "dft", "known_error": "In our tests on 74 crystals, 83 quadrupole couplings of various elements lay typically 10% from the measured ones, and within 25% four times in five, though small ones can be far off."}, "notes": ["The gradients are for atoms at rest. Vzz is the tensor's principal value of largest size. A coupling is the size of eQVzz/h, for the isotope's tabulated quadrupole moment Q (Stone, IAEA, INDC(NDS)-0833, 2021).", "Spin–orbit coupling is left out, which can move the gradients at and beside Sn. In our tests it moved some heavy elements' by next to nothing, and Bi's in Bi₂Se₃ by over half.", "The remaining notes are on the crystal's structure and ground state.", "r²SCAN puts grey tin, the reference for Sn, about 0.1 eV per atom too far below white tin, the metal (against the real difference in Mehl et al., arXiv:2010.07168). So a metal's formation energy can be about 0.1 eV too high for each Sn atom, as our fit to measured intermetallics also finds, with a wide scatter. That changes its energy above the hull only where elemental Sn is a competing phase."], "caution": "Some of these results are doubtful; see the notes after them.", "values": {"sites": {"Sc": {"Vzz_1e21_V_per_m2": -1.88, "asymmetry": 0.0, "Vzz_axis": "along c (towards a neighbouring Mg)", "isotope": "45Sc", "quadrupole_coupling_size_MHz": 10.0, "highest_NQR_line_MHz": 2.15}, "Mg": {"Vzz_1e21_V_per_m2": -0.43, "asymmetry": 0.0, "isotope": "25Mg", "quadrupole_coupling_size_MHz": 2.07, "highest_NQR_line_MHz": 0.621}, "Sn": {"Vzz_1e21_V_per_m2": 11.6, "asymmetry": 0.12}}}, "structure": {"cell": {"a": 6.811, "c": 13.035}, "sites": [["Sc", "4a", 0, 0, 0.25], ["Mg", "4c", 0, 0, 0], ["Sn", "16l", 0.1569, 0.6569, 0.1164]], "relaxed_in": "r²SCAN", "starting_structure": "a calculated one from the Alexandria database"}, "ground_state": {"method": "r²SCAN", "program": "dft", "energy_above_hull_meV_per_atom": 118, "magnetic_order": "none"}, "notes_on_the_results": {"notes": ["At Mg and Sn, a coarser mesh of k-points may change the gradient by up to a quarter, or by 0.04 × 10²¹ V/m² where it is small."]}, "run_times": {"this_property": ["r²SCAN single point with electric field gradients (12 atoms, 600 k-points): 12 s on 16 vCPUs (Intel Xeon).", "r²SCAN single point with electric field gradients (12 atoms, 288 k-points): 13 s on 4 vCPUs (AMD EPYC).", "Together these used 4.1 vCPU-minutes."]}}